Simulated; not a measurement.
{"formula": "Cr2Pd9Au", "space_group": "P4/mmm", "property": "altermagnetism and spin splitting", "method": {"name": "r²SCAN", "program": "dft", "known_error": "Its classing of a given order agreed with a second analysis for all 137 antiferromagnets in our tests, so it is as sure as the calculated order and structure."}, "notes": ["The values leave out spin–orbit coupling.", "The remaining notes are on the crystal's structure and ground state.", "r²SCAN puts the magnetic metals Cr, Fe and Co too low in energy beside many of their compounds, so one that has been made can seem unstable, most of all where that element is among its competing phases.", "r²SCAN can give a metal moments that are too large, or that the real one lacks, and can choose the wrong order."], "structure": {"cell": {"a": 3.913, "c": 11.754}, "sites": [["Cr", "2g", 0, 0, 0.3345], ["Pd", "1c", 0.5, 0.5, 0], ["Pd", "2e", 0, 0.5, 0.5], ["Pd", "2h", 0.5, 0.5, 0.3374], ["Pd", "4i", 0, 0.5, 0.174], ["Au", "1a", 0, 0, 0]], "relaxed_in": "r²SCAN", "starting_structure": "a calculated one from the Alexandria database"}, "values": {"is_altermagnet": false, "largest_spin_moment_within_a_sphere_μB": 3.33}, "ground_state": {"method": "r²SCAN", "program": "dft", "energy_above_hull_meV_per_atom": 1, "magnetic_order": "antiferromagnetic"}, "notes_on_the_results": {"notes": ["In the calculated order, spins are opposed in all of the Cr–Cr pairs at 3.89 Å and in all at 3.91 Å. The real crystal's pattern can be another.", "It isn't an altermagnet, since a translation takes one spin's atoms to the other's, which makes the two spins' bands the same at every k-point. None of the orders that were searched is one."]}}